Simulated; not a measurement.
{"formula": "CsAuSeS2", "space_group": "C2/c", "property": "Mössbauer parameters", "of": {"nucleus": "197Au"}, "method": {"name": "r²SCAN+rVV10", "program": "dft", "known_error": "Those of linear gold(I) were 11 to 38% too small, and those of square-planar gold(III) up to 1.9 mm/s off, most of all where the measured one is near zero."}, "notes": ["Spin–orbit coupling is left out, which can move the gradients at and beside Au. In our tests it moved some heavy elements' by next to nothing, and Bi's in Bi₂Se₃ by over half.", "The line was fitted to shifts from −1.47 to +2.45 mm/s, so one outside that range may be further off.", "The remaining notes are on the crystal's structure and ground state.", "The gap in r²SCAN+rVV10 is typically 20 to 30% too narrow, by our tests."], "values": {"sites": {"Au": {"isomer_shift_mm_per_s": null, "quadrupole_splitting_mm_per_s": -5.85, "Vzz_1e21_V_per_m2": -55.0, "asymmetry": 0.12, "Vzz_axis": "towards a neighbouring S"}}}, "structure": {"cell": {"a": 6.321, "b": 13.432, "c": 7.375, "beta": 111.91}, "sites": [["Cs", "4e", 0, 0.1401, 0.25], ["Au", "4e", 0, 0.4181, 0.25], ["Se", "4e", 0, 0.8049, 0.25], ["S", "8f", 0.2222, 0.4077, 0.0655]], "relaxed_in": "r²SCAN+rVV10", "starting_structure": "a calculated one, made by putting other elements into a structure from the Materials Project or the Crystallography Open Database and relaxing it with the learned potential PET-OMat"}, "ground_state": {"method": "r²SCAN+rVV10", "program": "dft", "energy_above_hull_meV_per_atom": 7, "magnetic_order": "none"}, "notes_on_the_results": {"notes": ["The parameters are for atoms at rest. Velocities are for the γ ray of 77.3 keV. The splitting has the sign of eQVzz, for the ground level's tabulated quadrupole moment Q of +547 mb (Stone, IAEA, INDC(NDS)-0833, 2021).", "At Au the isomer shift comes out as +3.57 mm/s.", "By Löwdin's projections in the DFT code, Au's d orbitals hold 9.62 electrons, and dxy + dx²−y² − (dxz + dyz)/2 − dz² is +0.26, with z along the axis of Vzz. These counts move charge from anions to cations, so they compare only between sites with like neighbours, and to about 0.03 electron. A positive imbalance makes Vzz more positive, but uneven p orbitals, which aren't counted, often outweigh it.", "The isomer shift is against a source in Pt, from the density at the nucleus by a straight line that is fitted to the measured shifts of 12 sites. It misses those by nearly a fifth of their range, so the shift isn't given as a value."]}, "run_times": {"this_property": ["r²SCAN+rVV10 single point with electric field gradients (10 atoms, 180 k-points): 53 s on 4 vCPUs (Intel Xeon).", "r²SCAN+rVV10 single point (10 atoms, 180 k-points): 19 s on 16 vCPUs (Intel Xeon).", "Together these used 8.6 vCPU-minutes."]}}